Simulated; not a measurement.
{"film": "amorphous In–Zn oxide (In:Zn = 1:1)", "defect": "one added H", "method": "Plane-wave PAW DFT in VASP 6.6.1, with the potentials In_d, Ga_d_GW, Zn, O and H, at 450 eV, in a periodic amorphous cell of about 72 metal atoms, made self-consistent at the one k-point (¼, ¼, ¼). Each run begins with a rough one in PBEsol, which in a charged cell gives a BRMIX warning, as it starts from neutral atoms. Every run is a single point at a structure that r²SCAN relaxed in our DFT code, in a cell that a learned potential had quenched. A defect's structure is a minimum from a search about one site. It needn't be the lowest there, nor its charge the stable one. The cell has one defect for about 100 O, and a uniform background cancels any charge. Its O are matched to the perfect film's by the least movement, which also names any vacant site, and a distance from the defect is from the nearest of that site and its H. r²SCAN and LAK are meta-GGAs, and HSE06 is a screened hybrid. A quadrupole coupling, as NMR sees it, is C_Q = eQV_zz/h, where V_zz is the largest principal value in size of the electric field gradient at the nucleus, with the atoms at rest and no spin. η is that tensor's asymmetry, from 0 to 1, and near 1 the sign of C_Q means little. Q is 2.85783 for ²H, −25.58 for ¹⁷O, 772 for ¹¹⁵In, 107 for ⁷¹Ga and 122 for ⁶⁷Zn, in mb (Pyykkö, Mol. Phys. 116, 1328, 2018), the last good to 8%. The cores are frozen, so their polarisation is left out. The atoms described are any H, any hydroxyl's O, the nearest metal to any H on metal and, where electrons are trapped, the nearby metal or pair of metals whose spheres gain most s electrons in r²SCAN. Beside an H, those must also match the metals that hold the electrons in our DFT code. If that leaves no O or no metal, the most changed one is added, which is that within 4 Å whose 1s level the defect moves most, up or down. In, Ga and Zn count as bonded to O within 2.65, 2.35 and 2.5 Å, and to H within 2.45, 2.2 and 2.25, and H to O within 1.3.", "film's_making": "The film is modelled by 7 cubic, periodic and stoichiometric cells of 162 atoms, with no surface and no hydrogen of their own. A learned potential cooled each from a melt, at 10 K/ps from 1,900 to 700 K, at no pressure. 5 more of this film's cells were dropped for beginning to crystallise. r²SCAN relaxed the cells to zero pressure, though a cube keeps a shear stress of about 1 GPa, and aged them: it put a vacancy (neutral, and +2) or a proton at each O, or a hydride beside each metal atom, relaxed, undid that and relaxed again, and kept any form that was over 0.04 eV lower with no O–O or metal–metal bond. A wider search can still find lower ones. A sputtered or ALD film isn't made so, and its structure may differ.", "known_errors": "Against PySCF's r²SCAN with all electrons in 11 small molecules, the gradients at In, Ga and Zn were on average 10 to 12% too small with the usual potentials, and 2 to 4% with semicore ones, which free the next s and p shells. With either they were about 4% too small at O, and 3% too large at H. In four cells of amorphous InGaZnO₄, semicore potentials raised In's by 10%, Ga's by 9% and Zn's by 4%. No value here is corrected for that. In five defects' cells with the usual potentials, a cutoff of 600 eV or four k-points moved an element's in r²SCAN by under 1% on average. No larger cell was tried, and no second code has repeated a film.", "lab_check": "Against seven measured couplings of Zn, Ga and O in crystalline oxides and hydroxides, r²SCAN's median miss was 20%, which misses our bar of 15%, LAK's 20% and HSE06's 18%. r²SCAN's were 20 to 26% too small at three Ga, 43% at the one Zn, and up to 17% too large at three O. With semicore potentials, which we tried afterwards, its median miss was 18%. We found none at In or H, or in a film.", "series": "Quadrupole couplings: added H atoms in amorphous In–Zn oxide (In:Zn = 1:1)", "cell": {"name": "cell 1, site 87", "atoms_with_no_defect": "In36 Zn36 O90", "side_Å": 12.82, "film's_density_g/cm³": 6.32}, "charge": "−1", "hydrogen_is": "H on metal", "atoms_within_4_Å_of_the_defect_or_described_below,_by_their_numbers_in_this_cell,_xyz_in_Å": "H 162: 0.00 0.00 0.00; Zn 69: 0.93 -0.58 1.26; In 4: -0.26 1.11 -1.45; O 113: -2.29 1.32 -0.68; O 87: 1.10 -2.43 0.98; O 73: 1.79 0.88 -2.09; O 109: 2.68 0.29 1.21; O 94: 0.02 -0.37 2.94; O 150: -1.56 -2.09 -1.52; In 27: -2.92 -0.82 -0.42; Zn 56: 2.76 1.25 -0.48; In 8: -0.53 -3.22 -0.02; O 98: -0.68 2.66 1.93; O 105: -2.16 -2.27 1.26; O 154: -0.33 3.22 -1.27; O 153: -0.87 0.66 -3.33; Zn 46: -1.84 -1.16 2.75; In 19: -1.95 3.21 0.32; O 141: 2.26 3.08 0.30; Zn 63: 2.01 -2.43 -2.20", "about_this_form": ["This form came from a search for H on metal, which usually isn't the lowest at this charge: in r²SCAN a hydroxyl beside a metal–metal bond is often lower.", "The film doesn't go back once this defect is undone, so its changes include a lasting rearrangement."], "nuclei": [{"nucleus": "²H of atom 162", "is": "an H on metal", "neighbours_(and_how_many_O_each_metal_has)": "Zn at 1.67 Å (3 O), In at 1.84 Å (4 O); nearest O at 2.73 and 2.84 Å", "C_Q_MHz": {"r²SCAN": 0.082, "LAK": 0.085, "HSE06": 0.085}, "η": {"r²SCAN": 0.13, "LAK": 0.14, "HSE06": 0.13}}, {"nucleus": "¹⁷O of atom 150", "is": "the most changed O within 4 Å", "neighbours_(and_how_many_O_each_metal_has)": "In at 2.14 Å (6 O), In at 2.16 Å (6 O), In at 2.17 Å (6 O)", "from_the_defect_Å": 3.02, "in_the_perfect_film": "Zn at 2.03 Å (4 O), In at 2.17 Å (5 O), In at 2.20 Å (6 O), In at 2.41 Å (6 O)", "moved_from_there_Å": 2.04, "in_the_perfect_film_in_r²SCAN": {"C_Q_MHz": 3.98, "η": 0.81}, "C_Q_MHz": {"r²SCAN": 3.57, "LAK": 3.36, "HSE06": 3.75}, "η": {"r²SCAN": 0.66, "LAK": 0.7, "HSE06": 0.66}}, {"nucleus": "⁶⁷Zn of atom 69", "is": "the nearest metal to an H on metal", "neighbours": "O at 1.88, 1.92 and 1.95 Å; H at 1.67 Å; nearest metal Zn at 2.96 Å", "from_the_defect_Å": 1.67, "in_the_perfect_film": "O at 1.91, 1.93, 1.97 and 2.03 Å; nearest metal In at 3.02 Å", "moved_from_there_Å": 0.18, "in_the_perfect_film_in_r²SCAN": {"C_Q_MHz": 11.3, "η": 0.42}, "C_Q_MHz": {"r²SCAN": 15.1, "LAK": 14.9, "HSE06": 15.2}, "η": {"r²SCAN": 0.24, "LAK": 0.23, "HSE06": 0.23}}], "other_atoms_within_4_Å": {"columns": "the atom (and its neighbours), its distance from the defect in Å, C_Q in MHz in the perfect film in r²SCAN, the same here in r²SCAN, LAK and HSE06, and η here in r²SCAN", "rows": ["In 4 (4 O and 1 H, was 5 O) 1.84 147 119 119 129 0.86", "O 113 (In4) 2.73 -1.66 -2.58 -2.46 -2.72 0.64", "O 87 (In2Zn) 2.84 5.20 5.58 5.13 5.86 0.66", "O 73 (InZn3) 2.89 3.23 2.91 2.67 3.07 0.22", "O 109 (Zn4) 2.95 1.97 1.86 1.78 1.91 0.15", "O 94 (In2Zn2) 2.96 -1.16 1.37 1.33 1.43 0.39", "In 27 (6 O) 3.06 146 188 188 197 0.49", "Zn 56 (4 O) 3.07 15.4 -17.1 -17.4 -17.9 0.97", "In 8 (6 O) 3.26 320 -182 -180 -191 0.81", "O 98 (In2Zn) 3.35 4.48 4.88 4.50 5.13 0.66", "O 105 (In2Zn2) 3.37 2.74 3.24 3.09 3.35 0.90", "O 154 (In4) 3.48 -1.47 -1.05 -0.93 -1.21 0.29", "O 153 (InZn2) 3.50 4.14 4.28 3.89 4.52 0.80", "Zn 46 (4 O) 3.51 -19.9 -22.0 -22.3 -23.2 0.29", "In 19 (6 O) 3.77 157 134 132 142 0.26", "O 141 (In2Zn2) 3.83 2.61 2.60 2.47 2.73 0.41", "Zn 63 (4 O) 3.84 24.8 25.1 25.7 25.7 0.77"]}, "run_times": ["r²SCAN ground state, with core levels and field gradients, in VASP, 2 runs (162 to 163 atoms): 533 to 546 s each on 16 vCPUs (AMD EPYC, Intel Xeon).", "LAK ground state, with core levels and field gradients, in VASP (163 atoms): 595 s on 16 vCPUs (AMD EPYC).", "HSE06 ground state, with core levels and field gradients, in VASP (163 atoms): 1,746 s on 16 vCPUs (AMD EPYC)."]}